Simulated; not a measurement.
{"property": "adsorption energy beyond DFT", "adsorbate": "HfCl4", "adsorbate_name": "hafnium tetrachloride", "adsorbate_formula": "Cl4Hf", "surface": "bare Mo(110)", "series": ["Adsorption of compounds of Hf on bare Mo(110), changing the ligands", "Adsorption of the compounds MCl4 on bare Mo(110), changing the central atom M", "Adsorption of HfCl4 on the close-packed faces of bare metals, changing the metal", "Adsorption of HfCl4 on the metals, nitrides and oxides that meet in selective deposition, changing the surface"], "definition": "The energy of the slab with one adsorbate, less those of the relaxed clean slab and the free adsorbate, so that a negative one means binding. It has no zero-point, thermal or spin–orbit term.", "slab": "The slab was cut from the bulk crystal, with 4 atomic layers. The lowest 2 are held at the bulk's places. Its cell has 64 Mo, and one adsorbate on one side, which is 0.89 per nm².", "structures": "A value beyond DFT is from single points on r²SCAN+rVV10's lattice and structures, and not at its own minimum. The structure with the adsorbate is the lowest found in which it stays whole, from poses that learned potentials proposed. Its Hf is bonded to 4 Mo of the surface; 3 of its Cl are each bonded to 1 Mo of the surface; 1 of its Cl is bonded to 2 Mo of the surface.", "methods": {"RPA": "Exact exchange and the RPA's correlation on PBEsol's orbitals, with PAW, cutoffs of 570 eV for the orbitals and 200 eV for the response, and the DFT code's own corrections for that cutoff and for the mesh. It takes the whole slab, without spin, in a cell 22 Å high, with a shifted 2×2 mesh, and the free adsorbate in a box. The slab has Fermi–Dirac smearing of 0.1 eV.", "the functionals": "Plane-wave PAW DFT, with a dipole correction and Gaussian smearing of 0.2 eV, extrapolated to none. r²SCAN+rVV10 relaxed the slabs at a cutoff of 570 eV with a Γ-centred 3×3 mesh. rev-vdW-DF2 and vdW-DF2 each relaxed the lowest structure and its references again, with no search of its own (so a looser form may be lower in it) and with the slab scaled to its own lattice, at 510 eV (570 for vdW-DF2). The free adsorbate is in a box, at Γ with 0.01 eV of smearing. The DFT code's cutoffs are the middle of a smooth edge, and its single points have its search for lower electronic states. The slab's runs have no spin."}, "known_errors": {"beyond DFT": "This sort of face and adsorbate is unchecked against measurements. Against 16 measured energies of NH₃ and small organic molecules on Cu, Ag, Au and Pt, RPA erred by 0.12 eV (18%) on average, and missed our marks for changes between like cases; r²SCAN+rVV10 erred by 0.22 eV (31%) in the same cases. In tests of convergence alone, a finer mesh or a higher response cutoff moved the RPA by 0.01 eV (1%) on average.", "the functionals": "Against 16 measured energies of NH₃ and small organic molecules on Cu, Ag, Au and Pt, r²SCAN+rVV10 failed our check. It missed them by 0.22 eV on average (31% of their mean), always binding too strongly, and changes between like cases by 0.22 eV (42%). The other methods' errors in the energies were 11% in rev-vdW-DF2, 34% in vdW-DF2 and 55% in RPBE (4 cases). None of those adsorbates had Cl or Hf. Against the RPA on its own structures, on Cu, Ru, Mo and TiN, r²SCAN+rVV10 bound molecules more strongly by 0.42 eV on average (44%, in 38 cases), and atoms and radicals by 0.45 eV (12%, in 17). rev-vdW-DF2 did so by 21% and 13%. In 70 random cases, two searches that were at least as thorough as this one differed by over 0.05 eV in five (by up to 1.2 eV, or about 50%), and in a sixth only one of them found a minimum with the molecule whole. So a lower structure is missed in a few per cent or more. In 25 cases, 1.3 to 2 times the area moved the energy by 0.02 eV on average (1%), and 0.19 at most. On ten metallic faces two more held layers moved CO's and O's energies by 0.06 eV on average (2%), and by 0.13 at most."}, "adsorption_energy_eV": {"RPA": -2.79, "r²SCAN+rVV10": -3.23, "rev-vdW-DF2": -2.89, "vdW-DF2": -1.64}, "agreement": "All the methods agree on the sign.", "structure": {"about": "In Å, from the slab's nearest atom, with z along the outward normal.", "cell_ang": [[10.891, 0.0, 0.0], [-3.63, 10.268, 0.0], [0.0, 0.0, 28.0]], "adsorbate": ["Hf -0.92 -1.51 2.19", "Cl 0.48 0.53 2.45", "Cl -2.04 -3.95 2.10", "Cl 1.14 -2.85 2.55", "Cl -2.95 -0.20 2.68"], "nearest_atoms_of_the_slab": ["Mo 0.00 0.00 0.00", "Mo -1.87 -2.64 -0.10", "Mo 0.90 -2.58 0.00", "Mo -2.71 -0.09 0.08", "Mo -0.88 -5.20 -0.02", "Mo -3.66 -5.15 -0.09", "Mo 2.75 -0.04 -0.07", "Mo 1.81 2.55 -0.11", "Mo -0.96 2.57 -0.06", "Mo 1.82 -5.17 -0.07", "Mo 3.62 -2.61 -0.07", "Mo -4.62 -2.57 -0.08", "Mo -5.46 -0.02 -0.07"]}, "run_times": ["the RPA on PBEsol's orbitals, in the DFT code, 2 runs (64 to 69 atoms): 167 to 180 s each on one H200.", "the RPA on PBEsol's orbitals, for the free adsorbate, in the DFT code (5 atoms): 23 s on one H100."]}